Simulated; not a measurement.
{"formula": "Sr2NBr", "space_group": "R-3m", "property": "electronic permittivity and Born charges", "method": {"name": "HSE06 perturbation theory, with the ions held, on the structure from r²SCAN", "program": "dft", "known_error": "In our tests of HSE06 on 19 crystals without moments, the electronic permittivity was typically 2% from the measured one, and at worst 35% too low."}, "notes": ["The indices and the reflectance, at normal incidence, hold well below the gap and above the vibrations, and the polarisability is by Clausius and Mossotti's relation. A single permittivity is a mean over directions, and the single index and the reflectance follow from the mean electronic permittivity. The principal indices are listed lowest first, and the birefringence is their spread.", "Tensors have x along a and y in the plane of a and b, and a Born tensor is that of the atom at its site's listed position, with a row for each direction of the field.", "The structure's stability wasn't tested in HSE06.", "The remaining notes are on the crystal's structure and ground state.", "The gap in r²SCAN is typically 20 to 30% too narrow, by our tests."], "structure": {"cell": {"a": 3.932, "c": 21.985}, "sites": [["Sr", "6c", 0, 0, 0.2728], ["N", "3a", 0, 0, 0], ["Br", "3b", 0, 0, 0.5]], "relaxed_in": "r²SCAN", "starting_structure": "a measured one from the Crystallography Open Database"}, "values": {"electronic_permittivity": 4.35, "refractive_index": 2.09, "principal_refractive_indices": [2.06, 2.098, 2.098], "birefringence": 0.037, "reflectance_below_the_gap": 0.124, "electronic_polarisability_Å3_per_formula_unit": 12.4, "electronic_permittivity_tensor": [[4.4, 0, 0], [0, 4.4, 0], [0, 0, 4.24]], "born_charges_e": [{"site": "Sr", "mean": 2.22, "tensor": [[2.3, 0, 0], [0, 2.3, 0], [0, 0, 2.06]]}, {"site": "N", "mean": -3.04, "tensor": [[-3.4, 0, 0], [0, -3.4, 0], [0, 0, -2.31]]}, {"site": "Br", "mean": -1.4, "tensor": [[-1.2, 0, 0], [0, -1.2, 0], [0, 0, -1.82]]}]}, "ground_state": {"method": "r²SCAN", "program": "dft", "energy_above_hull_meV_per_atom": 0, "magnetic_order": "none"}, "run_times": {"this_property": ["HSE06 single point (4 atoms, 49 k-points): 5 s on 16 vCPUs (AMD EPYC).", "HSE06 DFPT permittivity and Born charges with their ground state (4 atoms, 49 k-points, 64-point k-mesh for the field's response in a reduced basis, 896-point k-mesh for the sum of the electric susceptibility, 3×3×3 k-mesh for the exact exchange in that response): 5.0 min on 32 vCPUs (AMD EPYC).", "Together these used 2.7 vCPU-hours."]}}